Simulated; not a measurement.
{"material": "amorphous Sn₄₃In₂₅Ge₂₁Ga₁₁ oxide", "family": "amorphous oxide semiconductors", "design": {"base": "Sn", "second": "Ge", "second_percent": 21, "third": "Ga", "third_percent": 11, "fourth": "In", "fourth_percent": 25}, "nominal_atomic_percent": {"Ga": 3.9, "Ge": 7.45, "In": 8.87, "O": 64.54, "Sn": 15.25}, "method": "One cell of this glass, which learned potentials quenched from the melt and DFT then relaxed. One cell's values scatter about the glass's. Springs kept the hot anions from pairing. So fast a quench leaves more disorder than a real glass has, and the composition may really crystallise or unmix. VASP then calculated the cells in r²SCAN+rVV10 at one k-point, without spin. A cell counts as relaxed if no force is over 0.15 eV/Å. A learned potential proposes how the ions follow a strain or a field, and directions in which it slides are pinned. That can leave one cell's modulus a fifth too high. The moduli are Voigt's averages, an upper bound. Neighbours are counted within 1.32 times the cation's usual distance to its three nearest anions, and their means are over the cations. The mean bond length averages each kind of bond's median. The formation energy is from the elements' crystals and molecules, whose runs had their own cutoff and k-meshes, with no correction. The electrons' responses are plain r²SCAN's. ε∞ is from our DFT code, by perturbation theory on a 3×3×3 mesh, with the cells as VASP had relaxed them. The ions' part of κ is VASP's, with Born charges from a finite field at one k-point. The spectrum is VASP's, of independent electrons on a 3×3×3 mesh, with the empty bands raised by HSE06's shift. Tauc's line is fitted where α is 30,000 to 200,000 per cm, and no gap is given where it ends well below the cells' lowest transitions. The index is at 633 nm, from our DFT code's ε∞, with that spectrum's dispersion.", "check_against_measurements": {"summary": "Against measurements on dense films and bulk glasses of oxides and oxynitrides, this method's mean error, and its root-mean-square error in a change, were: density 1% low and 5% (45 cases); Young's modulus 18% low and 21% (29 cases); index 1% high and 3% (34 cases); dielectric constant κ 3% low and 37% (76 cases); Tauc gap 13% low and 23% (31 cases, and 1 with no value). Over amorphous materials of all sorts, they were 1% high and 2% for 50 bond lengths, and 1% high and 13% for 53 coordination numbers. No formation energy or thermal conductivity was compared. Those cases had ε∞ from VASP's finite field at one k-point, so the index and κ with our DFT code's ε∞ haven't been compared with measurements.", "properties": {"density": {"bar": "met", "least_change_taken_as_resolved": "12%"}, "Young's modulus": {"bar": "missed, with an error in a change of 21% (23% among films), against a bar of 11% and 64% for predicting no change", "least_change_taken_as_resolved": "26%"}, "refractive index": {"bar": "missed, with an error in a change of 4.1% among films, against a bar of 3.5% and 19% for predicting no change", "least_change_taken_as_resolved": "7%"}, "dielectric constant κ": {"bar": "missed, with an error in a change of 37% (45% among films), against a bar of 15% and 90% for predicting no change", "least_change_taken_as_resolved": "57%"}, "mean bond length": {"bar": "missed, with an error in a change of 2.7% among films, against a bar of 2% and 22% for predicting no change", "least_change_taken_as_resolved": "4%"}, "mean coordination number": {"bar": "missed, with an error in a change of 13% (15% among films), against a bar of 10% and 69% for predicting no change", "least_change_taken_as_resolved": "17%"}}}, "atoms_in_the_cell": {"Ga": 3, "Ge": 8, "In": 9, "O": 64, "Sn": 15}, "density_g_per_cm3": 6.116, "mean_coordination": 5.486, "mean_bond_length_angstrom": 2.04, "formation_energy_ev_per_atom": -1.754, "static_dielectric_constant": 13.565, "refractive_index": 2.059, "electronic_dielectric_constant": 4.055, "hse06_gap_between_levels_at_gamma_ev": 2.508, "failures": ["It gave no elastic constants. They came out unstable, which this method's noise can cause."], "structure_from_the_learned_potential": {"cubic_cell_side_angstrom": 10.815, "positions_angstrom": {"Ga": [[1.576, 7.841, 4.31], [10.158, 10.127, 0.571], [3.83, 9.599, 3.664]], "Ge": [[2.854, 5.742, 0.251], [5.554, 1.069, 8.192], [9.708, 3.174, 3.176], [10.378, 10.323, 7.368], [4.563, 4.744, 5.99], [9.295, 2.301, 8.55], [3.5, 8.474, 9.373], [1.968, 5.947, 6.865]], "In": [[4.963, 4.725, 2.442], [1.05, 1.468, 1.793], [2.067, 9.116, 1.212], [7.306, 1.65, 2.578], [1.135, 4.089, 9.404], [10.548, 7.065, 9.716], [6.918, 7.931, 3.038], [9.324, 7.546, 6.178], [6.775, 8.777, 7.939]], "O": [[7.717, 7.046, 7.46], [6.458, 5.807, 3.22], [1.571, 2.42, 8.356], [2.646, 2.475, 3.019], [9.22, 5.513, 9.277], [3.08, 9.961, 10.284], [4.763, 5.886, 0.474], [5.309, 2.294, 3.284], [5.189, 8.093, 9.352], [9.409, 0.53, 8.496], [10.564, 8.438, 4.296], [10.341, 0.087, 5.701], [8.56, 0.111, 0.68], [8.569, 3.045, 1.612], [5.27, 2.278, 9.374], [2.525, 9.314, 5.021], [6.444, 1.164, 6.714], [7.926, 9.392, 6.232], [4.451, 0.273, 4.889], [3.834, 4.505, 4.316], [1.066, 7.01, 5.876], [2.763, 7.487, 10.662], [1.05, 5.528, 0.084], [8.861, 8.761, 2.396], [3.758, 6.085, 6.78], [6.406, 10.601, 9.129], [7.749, 8.335, 9.916], [6.039, 5.475, 8.811], [3.259, 4.553, 9.775], [0.312, 3.368, 4.459], [8.123, 3.006, 4.163], [10.019, 1.358, 3.045], [1.081, 5.938, 8.361], [0.424, 10.188, 2.224], [6.134, 8.329, 1.149], [1.285, 10.664, 7.789], [10.104, 3.077, 9.989], [3.286, 10.712, 2.241], [10.172, 8.623, 7.795], [2.829, 8.141, 2.878], [2.745, 8.454, 7.847], [0.264, 8.638, 0.063], [5.56, 9.019, 4.036], [2.732, 1.866, 0.292], [5.141, 9.47, 6.773], [6.328, 4.98, 6.012], [9.98, 2.88, 7.066], [0.919, 6.299, 3.26], [8.348, 7.05, 4.342], [7.772, 3.189, 8.575], [7.081, 5.039, 0.28], [0.542, 0.593, 10.712], [9.028, 5.243, 6.178], [1.91, 4.304, 6.253], [9.472, 6.371, 0.931], [3.795, 0.588, 8.106], [5.179, 3.249, 1.01], [9.354, 4.996, 3.238], [7.721, 0.055, 3.888], [4.425, 3.065, 6.441], [5.991, 0.539, 1.281], [2.259, 1.313, 5.657], [0.308, 3.5, 1.929], [2.955, 5.068, 1.903]], "Sn": [[4.254, 1.546, 1.569], [5.27, 4.1, 10.034], [0.919, 2.584, 6.312], [9.013, 4.5, 0.291], [2.127, 0.807, 9.444], [7.797, 5.096, 7.784], [6.944, 9.954, 0.154], [9.734, 10.277, 3.81], [3.854, 2.182, 4.734], [9.848, 6.959, 2.826], [3.149, 10.122, 6.678], [6.406, 6.877, 10.497], [6.384, 10.396, 5.406], [7.805, 5.008, 4.57], [1.633, 4.383, 3.244]]}}, "structure_relaxed_by_dft": {"cubic_cell_side_angstrom": 10.791, "positions_angstrom": {"Ga": [[1.569, 7.831, 4.29], [10.11, 10.093, 0.595], [3.815, 9.599, 3.653]], "Ge": [[2.862, 5.741, 0.264], [5.553, 1.088, 8.165], [9.654, 3.159, 3.15], [10.357, 10.293, 7.36], [4.578, 4.711, 6.021], [9.256, 2.281, 8.539], [3.514, 8.462, 9.349], [1.963, 5.92, 6.846]], "In": [[4.959, 4.719, 2.45], [1.051, 1.458, 1.795], [2.049, 9.099, 1.194], [7.269, 1.631, 2.548], [1.152, 4.065, 9.411], [10.518, 7.055, 9.671], [6.894, 7.918, 3.033], [9.35, 7.513, 6.154], [6.794, 8.764, 7.919]], "O": [[7.719, 7.032, 7.421], [6.437, 5.807, 3.233], [1.548, 2.413, 8.319], [2.617, 2.496, 3.017], [9.19, 5.493, 9.254], [3.087, 9.953, 10.259], [4.763, 5.887, 0.489], [5.282, 2.245, 3.273], [5.206, 8.078, 9.332], [9.384, 0.507, 8.499], [10.53, 8.431, 4.301], [10.341, 0.112, 5.696], [8.515, 0.136, 0.688], [8.525, 3.02, 1.594], [5.248, 2.261, 9.384], [2.509, 9.299, 5.012], [6.459, 1.175, 6.69], [7.948, 9.389, 6.211], [4.432, 0.283, 4.907], [3.9, 4.473, 4.34], [1.053, 6.996, 5.863], [2.763, 7.482, 10.635], [1.056, 5.523, 0.1], [8.835, 8.753, 2.366], [3.755, 6.058, 6.792], [6.411, 10.589, 9.101], [7.768, 8.316, 9.9], [6.039, 5.469, 8.789], [3.267, 4.549, 9.753], [0.267, 3.363, 4.431], [8.077, 3.003, 4.148], [9.993, 1.35, 3.037], [1.059, 5.896, 8.336], [0.415, 10.147, 2.245], [6.115, 8.311, 1.143], [1.292, 10.622, 7.781], [10.08, 3.054, 9.97], [3.24, 10.714, 2.237], [10.162, 8.588, 7.793], [2.825, 8.125, 2.857], [2.76, 8.419, 7.816], [0.252, 8.607, 0.069], [5.543, 9.014, 4.023], [2.717, 1.901, 0.272], [5.15, 9.443, 6.761], [6.345, 4.933, 6.028], [9.918, 2.857, 7.039], [0.902, 6.298, 3.237], [8.33, 7.044, 4.331], [7.73, 3.176, 8.568], [7.072, 5.021, 0.3], [0.555, 0.565, 10.702], [9.041, 5.23, 6.154], [1.897, 4.291, 6.174], [9.44, 6.365, 0.908], [3.794, 0.594, 8.084], [5.174, 3.246, 1.018], [9.315, 4.994, 3.197], [7.703, 0.051, 3.871], [4.425, 3.028, 6.479], [5.939, 0.511, 1.262], [2.238, 1.323, 5.63], [0.281, 3.493, 1.886], [2.95, 5.071, 1.927]], "Sn": [[4.232, 1.551, 1.549], [5.273, 4.095, 10.015], [0.882, 2.575, 6.279], [9.005, 4.483, 0.296], [2.125, 0.815, 9.416], [7.796, 5.079, 7.759], [6.921, 9.928, 0.145], [9.709, 10.264, 3.819], [3.837, 2.196, 4.735], [9.814, 6.957, 2.796], [3.15, 10.101, 6.665], [6.416, 6.857, 10.475], [6.381, 10.382, 5.393], [7.793, 5.0, 4.562], [1.584, 4.373, 3.211]]}}, "run_times": ["r²SCAN response to a field in our DFT code, 4 runs (96 to 101 atoms): 27 to 37 s each on one H100."]}